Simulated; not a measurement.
{"series": "Ions by the loss of X from Al(SH)X, in the gas", "what_changes": "the ligand X", "about": "These values are gathered from the members' own records, and the series may have further members that aren't given here. A pair of members is compared in the methods that have both. The methods disagree on it if two put it in opposite orders, each by more than any stated margin, and it's otherwise too close to tell if one is within that margin. Signs are counted likewise. A percentage is null where the mean size is within the margin. Agreement between methods doesn't show that they're right.", "quantities": [{"quantity": "the threshold at 0 K of dissociative attachment, with the electron on what is lost, in eV", "methods_and_checks": ["A threshold is the least energy that an electron has to bring for the parts at rest, with no barrier or resonance calculated, and a negative one means that the step gives out energy. Single points in PySCF, in a triple-zeta basis with diffuse functions (quadruple zeta for CCSD(T)), on ωB97X-D3(BJ) structures, with a shared spin–orbit shift and, unless the value is vertical, zero-point energy. A member may never have been made. Each ion has the lowest form that any start reached. Other isomers weren't searched for, and may lie lower. Thresholds of attachment aren't checked against measurements."], "members": [{"member": "e⁻ + AlH(SH) → Al(SH) + H⁻ (X = H)", "ωB97M-V": 0.86, "PBE0-D3(BJ)": 1.24, "r²SCAN-D4": 1.35, "B2GP-PLYP-D3(BJ)": 1.24, "CCSD(T)": 1.03}, {"member": "e⁻ + AlMe(SH) → Al(SH) + CH3⁻ (X = Me)", "ωB97M-V": 1.53, "PBE0-D3(BJ)": 1.89, "r²SCAN-D4": 1.98, "B2GP-PLYP-D3(BJ)": 1.73, "CCSD(T)": 1.61}, {"member": "e⁻ + AlCl(SH) → Al(SH) + Cl⁻ (X = Cl)", "ωB97M-V": -0.42, "PBE0-D3(BJ)": -0.1, "r²SCAN-D4": 0.07, "B2GP-PLYP-D3(BJ)": -0.21, "CCSD(T)": -0.27}, {"member": "e⁻ + Al(SH)2 → Al(SH) + SH⁻ (X = SH, sulfanyl)", "ωB97M-V": -0.14, "PBE0-D3(BJ)": 0.23, "r²SCAN-D4": 0.36, "B2GP-PLYP-D3(BJ)": 0.11, "CCSD(T)": -0.01}], "agreement": {"margin": 0.05, "all methods": {"on_each_member's_sign": {"agree": 2, "disagree": 2}, "on_each_pair's_order": {"agree": 6, "disagree": 0}}, "PBE0-D3(BJ) against ωB97M-V": {"on_each_member's_sign": {"agree": 3, "disagree": 1}, "on_each_pair's_order": {"agree": 6, "disagree": 0}, "mean_difference": 0.357, "mean_absolute_difference_as_percent_of_the_mean_size": 48.5, "mean_absolute_difference_in_changes_between_members_as_percent_of_their_mean_size": 2.8}, "r²SCAN-D4 against ωB97M-V": {"on_each_member's_sign": {"agree": 2, "disagree": 2}, "on_each_pair's_order": {"agree": 6, "disagree": 0}, "mean_difference": 0.483, "mean_absolute_difference_as_percent_of_the_mean_size": 65.4, "mean_absolute_difference_in_changes_between_members_as_percent_of_their_mean_size": 2.2}, "B2GP-PLYP-D3(BJ) against ωB97M-V": {"on_each_member's_sign": {"agree": 3, "disagree": 1}, "on_each_pair's_order": {"agree": 6, "disagree": 0}, "mean_difference": 0.26, "mean_absolute_difference_as_percent_of_the_mean_size": 35.3, "mean_absolute_difference_in_changes_between_members_as_percent_of_their_mean_size": 8.5}, "CCSD(T) against ωB97M-V": {"on_each_member's_sign": {"agree": 3, "disagree": 0, "too_close_to_tell": 1}, "on_each_pair's_order": {"agree": 6, "disagree": 0}, "mean_difference": 0.133, "mean_absolute_difference_as_percent_of_the_mean_size": 18.0, "mean_absolute_difference_in_changes_between_members_as_percent_of_their_mean_size": 4.2}}}, {"quantity": "the threshold at 0 K of dissociative ionisation, in eV", "methods_and_checks": ["A threshold is the least energy that an electron has to bring for the parts at rest, with no barrier or resonance calculated, and a negative one means that the step gives out energy. Single points in PySCF, in a triple-zeta basis with diffuse functions (quadruple zeta for CCSD(T)), on ωB97X-D3(BJ) structures, with a shared spin–orbit shift and, unless the value is vertical, zero-point energy. A member may never have been made. Each ion has the lowest form that any start reached. Other isomers weren't searched for, and may lie lower. The check that follows covers only the members that are marked as within it. On 16 measured thresholds of dissociative ionisation (of halomethanes, three hydrides and three carbonyls), ωB97M-V is off by a mean of 0.25 eV (2.1%), which passes the limit of 3% that was set beforehand, as do its trends."], "members": [{"member": "e⁻ + AlH(SH) → Al(SH)⁺ + H + 2 e⁻ (X = H)", "ωB97M-V": 10.19, "PBE0-D3(BJ)": 10.27, "r²SCAN-D4": 10.35, "B2GP-PLYP-D3(BJ)": 10.2, "CCSD(T)": 10.36}, {"member": "e⁻ + AlMe(SH) → Al(SH)⁺ + CH3 + 2 e⁻ (X = Me)", "ωB97M-V": 10.15, "PBE0-D3(BJ)": 10.26, "r²SCAN-D4": 10.17, "B2GP-PLYP-D3(BJ)": 10.14, "CCSD(T)": 10.26}, {"member": "e⁻ + AlCl(SH) → Al(SH)⁺ + Cl + 2 e⁻ (X = Cl)", "ωB97M-V": 11.73, "PBE0-D3(BJ)": 11.87, "r²SCAN-D4": 11.97, "B2GP-PLYP-D3(BJ)": 11.76, "CCSD(T)": 11.86}, {"member": "e⁻ + Al(SH)2 → Al(SH)⁺ + SH + 2 e⁻ (X = SH, sulfanyl)", "ωB97M-V": 10.69, "PBE0-D3(BJ)": 10.86, "r²SCAN-D4": 10.89, "B2GP-PLYP-D3(BJ)": 10.74, "CCSD(T)": 10.84}], "agreement": {"margin": 0.05, "all methods": {"on_each_member's_sign": {"agree": 4, "disagree": 0}, "on_each_pair's_order": {"agree": 5, "disagree": 0, "too_close_to_tell": 1}}, "PBE0-D3(BJ) against ωB97M-V": {"on_each_member's_sign": {"agree": 4, "disagree": 0}, "on_each_pair's_order": {"agree": 5, "disagree": 0, "too_close_to_tell": 1}, "mean_difference": 0.125, "mean_absolute_difference_as_percent_of_the_mean_size": 1.2, "mean_absolute_difference_in_changes_between_members_as_percent_of_their_mean_size": 5.7}, "r²SCAN-D4 against ωB97M-V": {"on_each_member's_sign": {"agree": 4, "disagree": 0}, "on_each_pair's_order": {"agree": 5, "disagree": 0, "too_close_to_tell": 1}, "mean_difference": 0.155, "mean_absolute_difference_as_percent_of_the_mean_size": 1.4, "mean_absolute_difference_in_changes_between_members_as_percent_of_their_mean_size": 13.4}, "B2GP-PLYP-D3(BJ) against ωB97M-V": {"on_each_member's_sign": {"agree": 4, "disagree": 0}, "on_each_pair's_order": {"agree": 5, "disagree": 0, "too_close_to_tell": 1}, "mean_difference": 0.02, "mean_absolute_difference_as_percent_of_the_mean_size": 0.2, "mean_absolute_difference_in_changes_between_members_as_percent_of_their_mean_size": 3.8}, "CCSD(T) against ωB97M-V": {"on_each_member's_sign": {"agree": 4, "disagree": 0}, "on_each_pair's_order": {"agree": 5, "disagree": 0, "too_close_to_tell": 1}, "mean_difference": 0.14, "mean_absolute_difference_as_percent_of_the_mean_size": 1.3, "mean_absolute_difference_in_changes_between_members_as_percent_of_their_mean_size": 3.8}}}, {"quantity": "the threshold at 0 K of dissociative attachment, with the electron on what remains, in eV", "methods_and_checks": ["A threshold is the least energy that an electron has to bring for the parts at rest, with no barrier or resonance calculated, and a negative one means that the step gives out energy. Single points in PySCF, in a triple-zeta basis with diffuse functions (quadruple zeta for CCSD(T)), on ωB97X-D3(BJ) structures, with a shared spin–orbit shift and, unless the value is vertical, zero-point energy. A member may never have been made. Each ion has the lowest form that any start reached. Other isomers weren't searched for, and may lie lower. Thresholds of attachment aren't checked against measurements."], "members": [{"member": "e⁻ + AlH(SH) → Al(SH)⁻ + H (X = H)", "ωB97M-V": 1.47, "PBE0-D3(BJ)": 1.39, "r²SCAN-D4": 1.52, "B2GP-PLYP-D3(BJ)": 1.49, "CCSD(T)": 1.44}, {"member": "e⁻ + AlMe(SH) → Al(SH)⁻ + CH3 (X = Me)", "ωB97M-V": 1.42, "PBE0-D3(BJ)": 1.38, "r²SCAN-D4": 1.34, "B2GP-PLYP-D3(BJ)": 1.43, "CCSD(T)": 1.35}, {"member": "e⁻ + AlCl(SH) → Al(SH)⁻ + Cl (X = Cl)", "ωB97M-V": 3.01, "PBE0-D3(BJ)": 2.99, "r²SCAN-D4": 3.14, "B2GP-PLYP-D3(BJ)": 3.05, "CCSD(T)": 2.94}, {"member": "e⁻ + Al(SH)2 → Al(SH)⁻ + SH (X = SH, sulfanyl)", "ωB97M-V": 1.96, "PBE0-D3(BJ)": 1.99, "r²SCAN-D4": 2.06, "B2GP-PLYP-D3(BJ)": 2.03, "CCSD(T)": 1.93}], "agreement": {"margin": 0.05, "all methods": {"on_each_member's_sign": {"agree": 4, "disagree": 0}, "on_each_pair's_order": {"agree": 5, "disagree": 0, "too_close_to_tell": 1}}, "PBE0-D3(BJ) against ωB97M-V": {"on_each_member's_sign": {"agree": 4, "disagree": 0}, "on_each_pair's_order": {"agree": 5, "disagree": 0, "too_close_to_tell": 1}, "mean_difference": -0.0275, "mean_absolute_difference_as_percent_of_the_mean_size": 2.2, "mean_absolute_difference_in_changes_between_members_as_percent_of_their_mean_size": 6.7}, "r²SCAN-D4 against ωB97M-V": {"on_each_member's_sign": {"agree": 4, "disagree": 0}, "on_each_pair's_order": {"agree": 5, "disagree": 0, "too_close_to_tell": 1}, "mean_difference": 0.05, "mean_absolute_difference_as_percent_of_the_mean_size": 4.6, "mean_absolute_difference_in_changes_between_members_as_percent_of_their_mean_size": 12.9}, "B2GP-PLYP-D3(BJ) against ωB97M-V": {"on_each_member's_sign": {"agree": 4, "disagree": 0}, "on_each_pair's_order": {"agree": 5, "disagree": 0, "too_close_to_tell": 1}, "mean_difference": 0.035, "mean_absolute_difference_as_percent_of_the_mean_size": 1.8, "mean_absolute_difference_in_changes_between_members_as_percent_of_their_mean_size": 3.8}, "CCSD(T) against ωB97M-V": {"on_each_member's_sign": {"agree": 4, "disagree": 0}, "on_each_pair's_order": {"agree": 5, "disagree": 0, "too_close_to_tell": 1}, "mean_difference": -0.05, "mean_absolute_difference_as_percent_of_the_mean_size": 2.5, "mean_absolute_difference_in_changes_between_members_as_percent_of_their_mean_size": 3.0}}}]}